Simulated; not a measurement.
{"formula": "HfCoIrGa", "space_group": "F-43m", "property": "optical response and colour of a metal", "method": {"name": "r²SCAN", "program": "dft", "known_error": "In our tests on 21 metals, its reflectance near 633 nm missed the measured one by 4 percentage points in the median, but by 19 to 28 in copper, TiN and AuAl₂, and in an earlier test by 38 in VN."}, "notes": ["The spectrum is that of independent particles, without local fields or spin–orbit coupling. The free electrons' damping isn't calculated, but taken as 0.1 eV. The transitions between bands are smeared by 0.1 eV, and their lifetimes, which would smooth peaks and dips, are left out.", "A reflectance is a flat surface's at normal incidence, and the colour is that of its mirror reflection in daylight. They and ε are means over polarisations. The film is free-standing and has that mean ε, and the sunlight is AM1.5G. The sphere is far smaller than the wavelength, and a value for a range is a mean over photon energy.", "These are the figures of the magnetic order that is given, and can change much with that order. The plasma energy and colour can be far off if the moments are false. Its magnetic order, with its orbitals, has less symmetry than the structure, and so adds to any difference between polarisations. Domains, or warmth, would average that part out.", "The lowest plasmon is taken as the first energy at which ε₁ rises through zero with an ε₂ under 2, or under 5 if that zero is sharp. The strongest peak of energy loss can lie far higher. Over 8 eV ε₁ often grazes zero, so the plasmon can be many eV wide, and another zero could have counted. Its energy hasn't been tested against measurement.", "The remaining notes are on the crystal's structure and ground state.", "r²SCAN can give a metal moments that are too large, or that the real one lacks, and can choose the wrong order."], "values": {"unscreened_plasma_energy_of_free_electrons_eV": 3.48, "lowest_plasmon_eV": 16.33, "interband_onset_eV": null, "reflectance_percent": {"450 nm": 47, "550 nm": 42, "633 nm": 40, "650 nm": 41}, "permittivity_at_633_nm": {"ε1": 11, "ε2": 12}, "interband_ε2": {"0.5 eV": 32, "0.75 eV": 30, "1 eV": 13, "1.25 eV": 9.5, "1.5 eV": 14, "2 eV": 12, "3 eV": 17, "5 eV": 15}, "colour_CIELAB": {"L*": 71, "a*": 0, "b*": -5, "C*": 5}, "sunlight_absorbed_by_an_opaque_piece_percent": 54, "daylight_through_a_10_nm_film_percent": 30, "width_of_hyperbolic_range_eV": null, "absorption_of_a_small_sphere_in_water_um2_per_um3": {"400 to 700 nm": 8.7, "700 to 1350 nm": 6.2}, "mean_interband_ε2_from_800_to_2500_nm": 19}, "structure": {"cell": {"a": 6.192}, "sites": [["Hf", "4a", 0, 0, 0], ["Co", "4c", 0.25, 0.25, 0.25], ["Ir", "4d", 0.75, 0.75, 0.75], ["Ga", "4b", 0.5, 0.5, 0.5]], "relaxed_in": "r²SCAN", "starting_structure": "a calculated one from the Alexandria database"}, "ground_state": {"method": "r²SCAN", "program": "dft", "energy_above_hull_meV_per_atom": 0, "magnetic_order": "antiferromagnetic"}, "notes_on_the_results": {"notes": ["The free electrons' plasma energy is 3.48 eV (3.6 along a, 3.6 along b and 3.3 along c). The mean ε₁ first rises through zero at 1.07 eV, but with an ε₂ of 12 that is too damped to count as a plasmon. The lowest zero that is sharp, or has little loss, is the plasmon at 16.33 eV.", "Up to 8 eV, the mean ε₂ of the transitions between bands has local peaks of 18 at 2.7 eV and 19 at 4.6 eV. It is already over 1 at 0.3 eV, the lowest energy that is looked at, so no onset is given. A clear window, in which it stays under 1 just above the plasmon, is looked for only where the plasmon lies under 5 eV.", "At 633 nm, depending on the polarisation, the reflectance runs from 38 to 41%, a contrast of 3 points.", "Between 0.5 and 5 eV, a small sphere of it in water absorbs with its most prominent peak at 1.07 eV, where its cross-section for each volume is 8.8 μm² per μm³ and ε is 1.5 + 10i for the polarisation that absorbs most. By 5 eV that cross-section has risen further, to 35. The sphere's plasmon needs ε₁ near −3.5 and a small ε₂.", "The order of its spins splits polarisations that the structure makes alike, so its contrast between polarisations and any hyperbolic range may owe something to that order, and aren't given as values."]}, "run_times": {"this_property": ["r²SCAN single point with independent-particle optics (8 atoms, 720 k-points, 180-point k-mesh for the optics, 141 bands, k·p interpolation between the k-points, spin-polarised): 2.8 min on 4 vCPUs (AMD EPYC)."]}}